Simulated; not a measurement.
{"formula": "HfTi3Mn2", "space_group": "P4/mmm", "property": "electric field gradients and quadrupole couplings", "method": {"name": "r²SCAN", "program": "dft", "known_error": "In our tests on 74 crystals, none a known magnet or with a U, 83 quadrupole couplings lay typically 10% from the measured ones, but small ones can be far off, and in four salts with nearly degenerate d orbitals Fe's Mössbauer splittings were mostly 1.6 to 3 times too large."}, "notes": ["The gradients are for atoms at rest. Vzz is the tensor's principal value of largest size. A coupling is the size of eQVzz/h, for the isotope's tabulated quadrupole moment Q (Stone, IAEA, INDC(NDS)-0833, 2021). A site's number counts its element's sites in the structure's order.", "Spin–orbit coupling is left out, which can move the gradients at and beside Hf. In our tests it moved some heavy elements' by next to nothing, and Bi's in Bi₂Se₃ by over half.", "The gradients are those of the magnetic state, whose order, uneven filling of the orbitals or slight distortion can give a site a gradient or an asymmetry that the structure's symmetry forbids. Where it makes a site's atoms differ, the largest is given. An NQR line leaves out the hyperfine field of that order, which would split it.", "The remaining notes are on the crystal's structure and ground state.", "r²SCAN can give a metal moments that are too large, or that the real one lacks, and can choose the wrong order."], "caution": "Some of these results are doubtful; see the notes after them.", "structure": {"cell": {"a": 3.124, "c": 10.049}, "sites": [["Hf", "1a", 0, 0, 0], ["Ti", "1d", 0.5, 0.5, 0.5], ["Ti", "2h", 0.5, 0.5, 0.2017], ["Mn", "2g", 0, 0, 0.3527]], "relaxed_in": "r²SCAN", "starting_structure": "a calculated one from the Alexandria database"}, "values": {"sites": {"Hf": {"Vzz_1e21_V_per_m2": 2.47, "asymmetry": 0.0, "isotope": "177Hf", "quadrupole_coupling_size_MHz": 201, "highest_NQR_line_MHz": 43.1}, "Ti1": {"Vzz_1e21_V_per_m2": 0.47, "asymmetry": 0.0, "isotope": "49Ti", "quadrupole_coupling_size_MHz": 2.79, "highest_NQR_line_MHz": 0.598}, "Ti2": {"Vzz_1e21_V_per_m2": 0.2, "asymmetry": 0.0, "isotope": "49Ti", "quadrupole_coupling_size_MHz": 1.22, "highest_NQR_line_MHz": 0.262}, "Mn": {"Vzz_1e21_V_per_m2": 0.37, "asymmetry": 0.0, "Vzz_axis": "along c (towards a neighbouring Mn)", "isotope": "55Mn", "quadrupole_coupling_size_MHz": 2.98, "highest_NQR_line_MHz": 0.894}}}, "ground_state": {"method": "r²SCAN", "program": "dft", "energy_above_hull_meV_per_atom": 71, "magnetic_order": "ferrimagnetic"}, "notes_on_the_results": {"notes": ["By Löwdin's projections, Mn's d orbitals hold 5.84 electrons, and dxy + dx²−y² − (dxz + dyz)/2 − dz² is +0.06, with z along the axis of Vzz. These counts move charge from anions to cations, so they compare only between sites with like neighbours, and to about 0.03 electron. A positive imbalance makes Vzz more positive, but uneven p orbitals, which aren't counted, often outweigh it.", "At Hf, Ti1 and Ti2, a coarser mesh of k-points may change the gradient by up to a quarter, or by 0.04 × 10²¹ V/m² where it is small."]}, "run_times": {"this_property": ["r²SCAN single point with electric field gradients, 2 runs (6 atoms, spin-polarised): 38 s (1,936 k-points) and 54 s (4,000 k-points) on 16 vCPUs (AMD EPYC).", "r²SCAN single point (6 atoms, 864 k-points, spin-polarised): 54 s on 4 vCPUs (AMD EPYC).", "Together these used 28 vCPU-minutes."]}}